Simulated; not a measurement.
{"formula": "Ra2V3HP6O22", "space_group": "P-1", "property": "magnetic ground state among collinear orders", "method": {"name": "r²SCAN+U (U = 1 eV on V)", "program": "dft", "known_error": "On oxides and halides with a U in our tests, it told rightly whether a magnet has a net moment or is an antiferromagnet in 158 of 184, missed measured ordered moments by 0.3 μB on average, and gave an order to 10 of 11 that really have none."}, "notes": ["The moments are spins alone, and a site's is that within a sphere whose radius is about 0.4 of its atom's shortest bond.", "A label such as V1 counts that element's sites, in the structure's order.", "The values with spin–orbit coupling rest on a further run, with no atom moved and the spins started along c. All the others leave it out.", "Nearly all the compounds of Ra from which the hull is built are copies of like elements' compounds, so a missing competing phase is likelier than usual.", "In our tests on oxides, the gap in r²SCAN with a U missed measured ones by 0.5 eV on average, and was about as often too wide as too narrow."], "caution": "Some of these results are doubtful; see the notes after them.", "structure": {"cell": {"a": 4.865, "b": 8.058, "c": 11.4, "alpha": 88.75, "beta": 88.79, "gamma": 86.95}, "sites": [["Ra", "2i", 0.2744, 0.9936, 0.3223], ["V", "1a", 0, 0, 0], ["V", "2i", 0.2838, 0.5045, 0.2962], ["H", "1h", 0.5, 0.5, 0.5], ["P", "2i", 0.1811, 0.7004, 0.5513], ["P", "2i", 0.23, 0.3045, 0.8433], ["P", "2i", 0.469, 0.2445, 0.0722], ["O", "2i", 0.004, 0.4317, 0.8119], ["O", "2i", 0.0776, 0.3246, 0.3724], ["O", "2i", 0.1421, 0.125, 0.8482], ["O", "2i", 0.1322, 0.6747, 0.4205], ["O", "2i", 0.241, 0.8013, 0.9697], ["O", "2i", 0.2669, 0.8774, 0.5697], ["O", "2i", 0.2965, 0.091, 0.0901], ["O", "2i", 0.3203, 0.3557, 0.9714], ["O", "2i", 0.4129, 0.5661, 0.5866], ["O", "2i", 0.4627, 0.3407, 0.1836], ["O", "2i", 0.4837, 0.3125, 0.7617]], "relaxed_in": "r²SCAN+U (U = 1 eV on V)", "starting_structure": "a guess, made by putting other elements into another crystal's structure, with its cell estimated from like compounds, by learned potentials and a fit to DFT's volumes"}, "values": {"magnetic_order": "ferromagnetic", "kind_of_order_is_decided_in_this_method": false, "net_moment_μB_per_formula_unit": 6.0, "magnetisation_T": 0.16, "site_moments_μB": {"V1": 1.55, "V2": 1.52}, "with_spin_orbit": {"sizes_of_spin_moments_μB": {"V": 1.53}, "net_spin_moment_μB_per_formula_unit": 6.0}, "without_it_on_the_same_k_points": {"sizes_of_spin_moments_μB": {"V": 1.53}, "net_spin_moment_μB_per_formula_unit": 6.0}, "list_of_orders": [{"order": "parallel spins", "energy_meV_per_magnetic_atom": 0}, {"order": "spins opposed in none of the V1–V1 pairs at 4.86 Å, all of the V2–V2 pairs at 5.14 Å, none of the V1–V2 pairs at 5.32 Å and none at 5.59 Å", "energy_meV_per_magnetic_atom": 0.0}, {"order": "spins opposed in none of the V1–V1 pairs at 4.86 Å, none of the V2–V2 pairs at 5.14 Å, all of the V1–V2 pairs at 5.32 Å and none at 5.59 Å", "energy_meV_per_magnetic_atom": 0.5}, {"order": "spins opposed in all of the V1–V1 pairs at 4.86 Å, none of the V2–V2 pairs at 5.14 Å, none of the V1–V2 pairs at 5.32 Å and none at 5.59 Å", "energy_meV_per_magnetic_atom": 0.8}]}, "ground_state": {"method": "r²SCAN+U", "program": "dft", "energy_above_hull_meV_per_atom": 0}, "notes_on_the_results": {"notes": ["By their coarse meshes of k-points, the list's energies can be several meV off.", "The lowest orders that were compared lie within 1 meV per magnetic atom of each other, so in this method the crystal would order only below about 10 K, if at all, unless other pairs of spins couple more strongly.", "The magnetic order is undecided, since the lowest states are too close to rank with confidence. One of them has opposed spins and no net moment, and the values are for another.", "This is the lowest state found from 19 collinear starts. The list's distances and energies, per V, are from rougher runs with fewer k-points, on the structure relaxed from parallel spins. With the full k-points, and relaxed only where that promised a gain, the best other state lies 0.1 meV per V higher. In the rougher runs, an opposed order at +1.3 meV per V has a gap in r²SCAN+U that is 0.13 eV wider than parallel spins'. The list leaves out further states, from +0.6 up.", "The electrons with a U may settle in several states, and this is the lowest that a search found in this cell."]}}